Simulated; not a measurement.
{"formula": "BiScO4", "space_group": "Cmmm", "property": "Seebeck coefficient against doping and temperature", "of": {"carriers": "electrons"}, "method": {"name": "Boltzmann equation at a constant relaxation time, on r²SCAN's bands with spin–orbit coupling", "program": "The DFT code and BoltzTraP2 26.3.1", "known_error": "In our tests on 18 doped crystals with gaps under 1 eV in r²SCAN, it missed 76 measured coefficients by 24 μV/K in the median, and nine in ten by under 100."}, "notes": ["BoltzTraP2 interpolated the bands from 151 k-points that symmetry leaves distinct, and misses further points near the edges by about 1 meV.", "Each mass is that of one parabolic band with as many electrons and the same conductivity or Seebeck coefficient. Those are of the electrons alone, and count the undoped crystal's own among them.", "The values without an axis are for grains of all orientations side by side.", "While one sign of carrier conducts, the coefficient depends on how the relaxation time changes with energy, and not on its length. The second set of values has scattering in proportion to the density of states, which in doped crystals missed measurements by more, nearly always falling short, and sometimes had the wrong sign.", "Doping only moves the Fermi level in the static crystal's bands, which is crude at 10²¹ per cm³. Phonon drag and polarons are left out, and whether the crystal can be so doped or so heated isn't calculated."], "caution": "Some of these results are doubtful; see the notes after them.", "values": {"net_doping_per_cm3": [1e+18, 1e+19, 1e+20, 1e+21], "seebeck_coefficient_microvolt_per_K": {"300 K": [-328, -148, -42, null], "600 K": [-420, -230, -84, null], "900 K": [-424, -286, -126, null]}, "seebeck_coefficient_with_scattering_by_density_of_states_microvolt_per_K": {"300 K": [-276, -106, -19, null], "600 K": [-364, -176, -39, null], "900 K": [-395, -223, -60, null]}, "seebeck_coefficient_by_axis_microvolt_per_K": {"a": {"300 K": [-329, -149, -44, null], "600 K": [-423, -232, -87, null], "900 K": [-433, -290, -132, null]}, "b": {"300 K": [-325, -145, -37, null], "600 K": [-414, -223, -75, null], "900 K": [-404, -274, -110, null]}, "c": {"300 K": [-329, -149, -43, null], "600 K": [-423, -232, -87, null], "900 K": [-430, -289, -130, null]}}, "conductivity_over_relaxation_time_1e18_per_ohm_m_s": {"300 K": [0.1, 0.97, 8.1, null], "600 K": [0.093, 0.91, 7.9, null], "900 K": [0.11, 0.86, 7.6, null]}, "conductivity_over_relaxation_time_by_axis_1e18_per_ohm_m_s": {"a": {"300 K": [0.13, 1.2, 11, null], "600 K": [0.12, 1.2, 10, null], "900 K": [0.14, 1.1, 10, null]}, "b": {"300 K": [0.085, 0.82, 6.2, null], "600 K": [0.077, 0.75, 5.9, null], "900 K": [0.089, 0.67, 5.5, null]}, "c": {"300 K": [0.088, 0.86, 7.5, null], "600 K": [0.083, 0.82, 7.3, null], "900 K": [0.1, 0.78, 7.1, null]}}, "undoped_seebeck_coefficient_microvolt_per_K": {"600 K": -515, "900 K": -363}, "undoped_seebeck_coefficient_with_scattering_by_density_of_states_microvolt_per_K": {"600 K": -676, "900 K": -456}, "undoped_seebeck_coefficient_by_axis_microvolt_per_K": {"a": {"600 K": -530, "900 K": -386}, "b": {"600 K": -473, "900 K": -317}, "c": {"600 K": -532, "900 K": -373}}, "undoped_conductivity_over_relaxation_time_1e18_per_ohm_m_s": {"600 K": 0.0024, "900 K": 0.055}, "undoped_conductivity_over_relaxation_time_by_axis_1e18_per_ohm_m_s": {"a": {"600 K": 0.003, "900 K": 0.071}, "b": {"600 K": 0.002, "900 K": 0.045}, "c": {"600 K": 0.0021, "900 K": 0.05}}, "undoped_carriers_of_each_sign_per_cm3": {"600 K": 2.2e+16, "900 K": 5.6e+17}, "fermi_level_above_the_conduction_band_bottom_eV": {"300 K": [-0.03, 0.05, 0.25, null], "600 K": [-0.12, 0.01, 0.24, null], "900 K": [-0.22, -0.05, 0.22, null]}, "conductivity_mass_in_electron_masses": {"300 K": [0.28, 0.29, 0.35, null], "600 K": [0.3, 0.31, 0.36, null], "900 K": [0.33, 0.33, 0.37, null]}, "seebeck_mass_in_electron_masses": {"300 K": [0.27, 0.28, 0.3, null], "600 K": [0.28, 0.29, 0.32, null], "900 K": [0.3, 0.3, 0.35, null]}, "highest_power_factor_over_relaxation_time_1e10_W_per_m_K2_s": {"300 K": 2.1, "600 K": 7.8, "900 K": 17}, "doping_at_that_power_factor_per_cm3": {"300 K": 1e+19, "600 K": 4e+20, "900 K": 4e+20}, "seebeck_coefficient_at_that_power_factor_microvolt_per_K": {"300 K": -133, "600 K": -57, "900 K": -82}, "with_a_coefficient_of_at_least_100_microvolt_per_K": {"highest_power_factor_over_relaxation_time_1e10_W_per_m_K2_s": {"600 K": 5.9, "900 K": 13}, "doping_at_that_power_factor_per_cm3": {"600 K": 4e+19, "900 K": 2e+20}, "seebeck_coefficient_at_that_power_factor_microvolt_per_K": {"600 K": -131, "900 K": -101}}, "gap_of_these_bands_eV": 0.78}, "structure": {"cell": {"a": 6.735, "b": 6.992, "c": 3.282}, "sites": [["Bi", "2a", 0, 0, 0], ["Sc", "2c", 0.5, 0, 0.5], ["O", "4g", 0.3059, 0, 0], ["O", "4j", 0, 0.1952, 0.5]], "relaxed_in": "r²SCAN", "starting_structure": "a calculated one from the Alexandria database"}, "ground_state": {"method": "r²SCAN", "program": "dft", "energy_above_hull_meV_per_atom": 22, "magnetic_order": "none"}, "notes_on_the_results": {"notes": ["The undoped crystal's own electrons and holes change the coefficient by 10 μV/K or more up to 10¹⁸ per cm³ at 900 K, and the second set's often at heavier doping and lower temperature too. Those values hang on the gap, and on giving electrons and holes the same relaxation time. r²SCAN usually makes a gap too narrow. HSE06 gives these bands a gap of 1.80 eV.", "The bands have a gap of 0.78 eV, against a gap of 0.74 eV without spin–orbit coupling.", "Within 0.3 eV of their bottom, the conduction bands have minima at Γ (one valley).", "The undoped values hang on the gap, and the coefficient above all on the assumption that electrons and holes have the same relaxation time. At 600 K they hold only for a perfect crystal, since a real one's defects can outnumber so few carriers. At 300 K the gap is too wide for the sums to give them.", "A null Seebeck coefficient at one doping is where the Fermi level would lie over 0.5 eV beyond the gap, which wasn't calculated.", "The highest power factor is sought among the dopings of 10¹⁷ to 10²¹ per cm³ that give the coefficient the carriers' own sign, and leave the Fermi level within 0.5 eV of the gap. At 600 and 900 K it is still rising at one of those limits. At 600 and 900 K its coefficient is under 100 μV/K in size, so the carriers' own conduction of heat would leave a poor thermoelectric.", "The remaining notes are on the crystal's structure and ground state.", "At its size, the gap in r²SCAN is typically 20 to 40% too narrow, by our tests, and can be under half the real one."]}, "run_times": {"this_property": ["r²SCAN+SOC single point with band energies, 2 runs (6 atoms, 216 k-points): 8 s (bands at 53 k-points) and 9 s (bands at 97 k-points) on 16 vCPUs (AMD EPYC).", "r²SCAN+SOC single point with band energies (6 atoms, 216 k-points, bands at 25 k-points): 18 s on 4 vCPUs (AMD EPYC).", "BoltzTraP2, band interpolation and Boltzmann transport (6 atoms, 6 bands, 151 irreducible k-points): 4 s on 4 vCPUs (AMD EPYC).", "BoltzTraP2, band interpolation and search for valleys (6 atoms, 6 bands, 151 irreducible k-points): 2 s on 4 vCPUs (AMD EPYC).", "Together these used 6.1 vCPU-minutes."]}}